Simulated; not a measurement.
{"formula": "Ta5Ga2Ge", "space_group": "I4/mcm", "property": "orbital make-up of the electronic states", "method": {"name": "r²SCAN, with Löwdin's projections of the states", "program": "our DFT code", "known_error": "In our tests on 61 crystals, our DFT code and VASP agreed within 0.05 eV on a centre and 1 point on a share nine times in ten, but another choice of orbitals often changes a share by 10 to 60% of itself, and typically moves a centre by 0.1 eV, or by 0.3 for an early metal's d and 0.7 for a metal's p."}, "notes": ["Our DFT code projects the states on free atoms' orbitals, made orthogonal by Löwdin's method, and our own script averages over energy, so counts and shares are approximate.", "A shell's centre is the mean energy of the middle 80% of its filled states, over all its element's atoms, and its marks are the means around their 10% and 90% points. Its count includes its share of the bonds, so a formally empty shell has one too.", "Energies are from the Fermi level, and states are counted down to −17 eV. A shell may have gaps between its marks, so its centre is a mean and needn't be a level. Weight in a distant band can pull a mark far out, and the centre too.", "Densities of states are of both spins, and are converged to about 5%, except beside narrow peaks and in dips. Those at the Fermi level are averaged over about 0.1 eV, so beside a steep edge they take in its tail.", "The rest of the states lies in shells that aren't named, such as most elements' outer s, or in no orbital, as between the atoms. Most metals' empty p shells aren't projected on, so their neighbours' counts and shares take in part of that weight.", "These states are calculated without spin–orbit coupling, which would split Ta 5d."], "caution": "The crystal's structure or ground state is in some doubt; see the notes after the results.", "structure": {"cell": {"a": 10.178, "c": 5.116}, "sites": [["Ta", "4b", 0, 0.5, 0.25], ["Ta", "16k", 0.0747, 0.2219, 0], ["Ga", "8h", 0.1661, 0.6661, 0], ["Ge", "4a", 0, 0, 0.25]], "relaxed_in": "r²SCAN", "starting_structure": "a calculated one, made by putting other elements into a structure from the Materials Project or the Crystallography Open Database and relaxing it with the learned potential PET-OMat"}, "values": {"filled_shells": {"Ta 5d": {"electrons_per_atom": 4.0, "centre_eV": -2.31, "lower_mark_eV": -5.7, "upper_mark_eV": -0.5}, "Ga 4s": {"electrons_per_atom": 1.1, "centre_eV": -7.41, "lower_mark_eV": -9.0, "upper_mark_eV": -3.8}, "Ga 4p": {"electrons_per_atom": 2.5, "centre_eV": -3.14, "lower_mark_eV": -6.2, "upper_mark_eV": -1.2}, "Ge 4s": {"electrons_per_atom": 1.2, "centre_eV": -10.19, "lower_mark_eV": -12.5, "upper_mark_eV": -4.9}, "Ge 4p": {"electrons_per_atom": 2.9, "centre_eV": -4.54, "lower_mark_eV": -8.6, "upper_mark_eV": -2.1}}, "states_at_the_fermi_level_per_eV_per_atom": 0.56, "mean_states_per_eV_per_atom_in_ranges_from_the_fermi_level": {"−1.5 to 0 eV": 0.66, "−0.3 to 0 eV": 0.47, "0 to 0.3 eV": 0.59, "0 to 1.5 eV": 0.49}, "shares_at_the_fermi_level_percent": {"Ta 5d": 85, "Ga 4p": 7, "Ge 4p": 2, "Ga 4s": 1, "the rest": 5}, "states_at_the_fermi_level_per_eV_per_atom_of_its_element": {"Ta 5d": 0.77, "Ga 4s": 0.023, "Ga 4p": 0.15, "Ge 4s": 0.007, "Ge 4p": 0.096}}, "ground_state": {"method": "r²SCAN", "program": "our DFT code", "energy_above_hull_meV_per_atom": 43, "magnetic_order": "none"}, "notes_on_the_results": {"notes": ["Within 1.5 eV of the Fermi level the density of states, per eV and atom and averaged over about 0.1 eV, is highest (0.95) at −1.05 eV. Within 1.5 eV of the Fermi level it is lowest (0.30) at +0.55 eV.", "The remaining notes are on the crystal's structure and ground state.", "Another structure of this formula, one built by analogy with a form of Nb₅Ga₂Ge, in space group I4/mcm too but with its atoms arranged differently, lies 43 meV per atom below the crystal."]}, "run_times": {"this_property": ["Our DFT code, r²SCAN single point with density of states (16 atoms, 8×8×8 k-mesh, 15×15×15 k-mesh for the density of states): 51 s on 16 vCPUs (AMD EPYC)."]}}